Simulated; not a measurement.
{"subject": "A step of wet etching: the Si–N bond of Si(OH)₃–NHSi(OH)₃, attacked in water by two HF, with 3 further water molecules", "context": "The cluster is a free molecule that stands for one site of silicon nitride, with no lattice to hold it. The etchant is met in concentrated HF. Clusters and etchants are crossed systematically, so this needn't be a workable etch, and one step's rate isn't a film's etch rate.", "cluster_smiles": "O[Si](O)(O)[NH:2][Si:1](O)(O)O", "etchant_smiles": "[FH:3].F", "numbered_atoms": "1 is the centre, 2 leaves it, and 3 or an atom like it attacks. Protons on N, O, S and halogens are free to move, so the names are of the starting forms.", "total_charge": 0, "method": {"search": "A learned potential (OrbMol-v2), with a correction for the solvent that we fitted to DFT, searched at random for the complexes, intermediates and saddles, with protons passing directly or by way of the other molecules. It kept only paths on which the named etchant breaks the named bond, though a water may bind the centre too, and which leave the cluster's other bonds whole. So an attack by another of the molecules, on another bond or on a capping group may be faster. Most of that search ran on a quicker network that we taught to copy the potential, which then refined the lowest. All structures are closed shells, so no path by way of radicals, or of the solid's own electrons and holes, was searched.", "structures_and_vibrations": "B3LYP-D4 in PySCF, in a C-PCM continuum of water with SMD's radii (but at least 2 Å for metals), then converged the lowest candidates, followed each saddle downhill to both its ends by relaxations in short steps, and gave the vibrations, by differences of its forces. Its basis is def2-SVP on H to F, and def2-TZVP on heavier atoms without the main groups' f functions, with diffuse functions on N, chalcogens and halogens. Every structure, vibration and energy here is from DFT or beyond. ", "energies": "Final energies are single points by PySCF, in the def2-TZVPD basis with density fitting, in SMD's continuum of water at 25 °C, with SMD18's radii for Br and I and at least 2 Å for each metal. Elements past Kr have def2's scalar-relativistic core potentials, and there is no other relativity, no spin–orbit coupling and no counterpoise correction. The second continuum is C-PCM, with 1.2 times the van der Waals radii (1.32 Å for H, and at least 2.4 Å for metals) and no surface tensions. The values in a vacuum are on the same structures. There most ions with two or more negative charges don't bind their last electrons, which only the basis holds in. CCSD(T) is a composite estimate of its basis limit in a vacuum, with ωB97M-V's solvation energy added: Hartree–Fock in quadruple zeta, MP2's correlation extrapolated from triple and quadruple zeta (both by PySCF), and Psi4's DLPNO-CCSD(T) less its local MP2 in triple zeta, with its normal cut-offs, but for a tight one on pairs and looser ones on triples. The bases are jun-cc-pV(n+d)Z for H, B to F and Al to Cl, cc-pwCVnZ for the d block, and aug-cc-pwCVnZ less its highest diffuse shell for the heavier p block, with core potentials from Cu on. The d block's outer cores and the heavier p block's d shells are correlated, and other cores are frozen. On 14 small reactions of ours, the local approximation was 0.014 eV (0.6% of their mean size) from canonical CCSD(T) on average, and at most 0.04 eV (3%), and bound every complex a little too weakly.", "charges_and_bond_orders": "Charges, Wiberg's bond orders (both in intrinsic atomic orbitals) and frontier levels are ωB97M-V's in SMD. Atoms are numbered by their lines in that point's own structure, and angles are in degrees.", "free_energies": "A free energy adds to each method's energy the zero-point and thermal terms of a rigid rotor and harmonic oscillator, with Grimme's free-rotor entropy for soft modes, at 1 mol/L. Each state is the lowest arrangement that was found for it, with no symmetry number or entropy of conformers, so values are for one bond. Changes of conformer and of hydrogen bonds, the moves of protons away from an intermediate's centre or within the reactants' and products' complexes, and a metal's uptake of water are all taken to be fast.", "barriers_and_rates": "The barrier is the largest rise in free energy along the path, from the separate reactants, their complex, or any intermediate that is reached before that rise's top. B3LYP-D4, with estimated thermal terms, judges which minima off the path are so reached. But where such a minimum seemed deep enough to raise the barrier, and its way in lay within about 30 kJ/mol of that top, ωB97M-V at 25 °C settles it for all methods. Every method's barrier is along the path that is lowest by ωB97M-V, which needn't be its own lowest. Rates are Eyring's, with no tunnelling or recrossing. The continuum is that of pure water at 25 °C at every temperature, which is a rough stand-in for a hot or concentrated bath, and its own entropy is counted in the energy. Bringing molecules together costs a gas's entropy here, so a barrier from the separate reactants probably grows too fast with temperature, by roughly 15 kJ/mol in 100 K, and these rates give no reliable activation energy."}, "known_errors": "These calculations missed their check against measurements, in every method. On 31 measured rates of molecules in water, ωB97M-V's barriers are 13 kJ/mol (17%) off on average, which is over a hundredfold in rate. It orders 49 of 53 clearly different pairs of molecules' rates rightly, but its differences are about as far off as the measured ones are large. Against 19 etch rates of Si, Ge and their compounds, each taken as one site's barrier, it's 27 kJ/mol (30%) off, and orders only 16 of 21 clear pairs rightly, so it doesn't predict selectivities. Its 22 activation energies are 30 kJ/mol (51%) too low on average. No molecule tested an oxidation, fluoride's attack on Si, or any bond of Si or Ge but Si–O, and nothing tested HfO₂, ZrO₂, a low-k film or any III–V compound but AlN. For Si–N bonds, ωB97M-V's barriers are 38 kJ/mol (40%) too low on average against six etch rates of silicon nitride, and they wrongly make it faster than silica in dilute HF. In our own tests, three new searches in place of the one, with an earlier and less thorough way of following them up, moved 102 barriers by 4 kJ/mol (6%) on average, 13 of them by over 10, and by at most 26. Converging and vibrating the structures again in a triple-zeta basis on every atom moved 21 smaller cases' barriers by 1.2 kJ/mol (1.4%) on average, and by at most 4. The forces leave out the grid's response. Adding it, on a finer grid, moved 34 structures' free energies by 0.3 kJ/mol on average (0.4% of a typical barrier), and by at most 3.", "separate_reactants": {"about": "The zero of every level is the cluster alone at 1 mol/L, and the etchant together with its waters at 1 mol/L, each in the continuum. That leaves out the coming together of HF and HF from a dilute bath, whose free energy is +4 kJ/mol by ωB97M-V at 1 mol/L, from three waters round each.", "cluster": {"centre": "Si6", "centre's_charge": 1.92, "centre's_neighbours": [{"atoms": "Si6–N5", "group": "NH(Si), which leaves", "length_ang": 1.708, "bond_order": 0.77, "charge": -1.23, "hydrogen_bonds_accepted": 0}, {"atoms": "Si6–O7", "group": "OH", "length_ang": 1.647, "bond_order": 0.72, "charge": -0.89, "hydrogen_bonds_accepted": 1, "angle_from_the_leaving_atom": 103}, {"atoms": "Si6–O8", "group": "OH", "length_ang": 1.639, "bond_order": 0.75, "charge": -0.91, "hydrogen_bonds_accepted": 0, "angle_from_the_leaving_atom": 115}, {"atoms": "Si6–O9", "group": "OH", "length_ang": 1.639, "bond_order": 0.75, "charge": -0.91, "hydrogen_bonds_accepted": 0, "angle_from_the_leaving_atom": 114}], "highest_filled_eV": -10.229, "lowest_empty_eV": 0.48, "imaginary_modes_counted_as_real_per_cm": ["21i"]}, "etchant_with_its_waters": {"molecules": "2 HF + 3 H₂O", "highest_filled_eV": -11.835}}, "mechanism": "associative: the centre takes a new group, and the bond breaks afterwards", "lowest_path_found": [{"point": "the reactants' complex", "molecules": "Si₂H₈NO₆⁺ + HF₂⁻ + 3 H₂O", "free_energy_at_25_C_kJ_per_mol": {"ωB97M-V": 15.9, "PBE0-D3(BJ)": 9.4, "r²SCAN-D4": 5.3, "LC-ωPBE-D3(BJ)": 15.7, "ωB97M-V in C-PCM": 17.0}, "energy_without_thermal_terms_by_ωB97M-V_kJ_per_mol": -55.2, "centre": "Si6", "centre's_charge": 1.93, "centre's_neighbours": [{"atoms": "Si6–N5", "group": "NH₂(Si), which leaves", "length_ang": 1.843, "bond_order": 0.53, "charge": -1.0, "hydrogen_bonds_accepted": 0}, {"atoms": "Si6–O7", "group": "OH", "length_ang": 1.613, "bond_order": 0.8, "charge": -0.93, "hydrogen_bonds_accepted": 0, "angle_from_the_leaving_atom": 106}, {"atoms": "Si6–O8", "group": "OH", "length_ang": 1.61, "bond_order": 0.82, "charge": -0.93, "hydrogen_bonds_accepted": 0, "angle_from_the_leaving_atom": 107}, {"atoms": "Si6–O9", "group": "OH", "length_ang": 1.609, "bond_order": 0.82, "charge": -0.93, "hydrogen_bonds_accepted": 0, "angle_from_the_leaving_atom": 106}]}, {"point": "saddle 1", "what": "Between the two ends of its descents, Si6–F10 forms, H26 moves from F10 to O13 and H28 moves from O13 to O14.", "unstable_mode_per_cm": "214i", "that_mode_mostly_changes": ["Si6–F10", "F10–H26", "O13–H26"], "free_energy_at_25_C_kJ_per_mol": {"ωB97M-V": 35.8, "PBE0-D3(BJ)": 37.1, "r²SCAN-D4": 22.1, "LC-ωPBE-D3(BJ)": 37.8, "ωB97M-V in C-PCM": 41.9}, "energy_without_thermal_terms_by_ωB97M-V_kJ_per_mol": -38.5, "centre": "Si6", "centre's_charge": 1.9, "centre's_neighbours": [{"atoms": "Si6–N5", "group": "NH₂(Si), which leaves", "length_ang": 1.873, "bond_order": 0.5, "charge": -0.97, "hydrogen_bonds_accepted": 0}, {"atoms": "Si6–O7", "group": "OH", "length_ang": 1.631, "bond_order": 0.78, "charge": -0.9, "hydrogen_bonds_accepted": 0, "angle_from_the_leaving_atom": 95}, {"atoms": "Si6–O8", "group": "OH", "length_ang": 1.633, "bond_order": 0.77, "charge": -0.9, "hydrogen_bonds_accepted": 0, "angle_from_the_leaving_atom": 95}, {"atoms": "Si6–O9", "group": "OH", "length_ang": 1.616, "bond_order": 0.79, "charge": -0.93, "hydrogen_bonds_accepted": 0, "angle_from_the_leaving_atom": 102}, {"atoms": "Si6–F10", "group": "F", "length_ang": 2.309, "bond_order": 0.18, "charge": -0.61, "hydrogen_bonds_accepted": 1, "angle_from_the_leaving_atom": 171}], "other_changing_bonds": [{"atoms": "F10–H26", "length_ang": 1.199, "bond_order": 0.35}, {"atoms": "O13–H26", "length_ang": 1.151, "bond_order": 0.47}, {"atoms": "O13–H28", "length_ang": 1.03, "bond_order": 0.64}, {"atoms": "O14–H28", "length_ang": 1.53, "bond_order": 0.19}]}, {"point": "intermediate 1", "what": "an adduct", "molecules": "Si₂H₈NO₆F + HF + 3 H₂O", "free_energy_at_25_C_kJ_per_mol": {"ωB97M-V": -14.2, "PBE0-D3(BJ)": -10.0, "r²SCAN-D4": -19.1, "LC-ωPBE-D3(BJ)": -9.4, "ωB97M-V in C-PCM": -16.8}, "energy_without_thermal_terms_by_ωB97M-V_kJ_per_mol": -96.4, "centre": "Si6", "centre's_charge": 1.9, "centre's_neighbours": [{"atoms": "Si6–N5", "group": "NH₂(Si), which leaves", "length_ang": 2.045, "bond_order": 0.37, "charge": -0.98, "hydrogen_bonds_accepted": 0}, {"atoms": "Si6–O7", "group": "OH", "length_ang": 1.665, "bond_order": 0.7, "charge": -0.91, "hydrogen_bonds_accepted": 1, "angle_from_the_leaving_atom": 86}, {"atoms": "Si6–O8", "group": "OH", "length_ang": 1.669, "bond_order": 0.69, "charge": -0.9, "hydrogen_bonds_accepted": 1, "angle_from_the_leaving_atom": 86}, {"atoms": "Si6–O9", "group": "OH", "length_ang": 1.663, "bond_order": 0.72, "charge": -0.92, "hydrogen_bonds_accepted": 0, "angle_from_the_leaving_atom": 85}, {"atoms": "Si6–F10", "group": "F", "length_ang": 1.692, "bond_order": 0.53, "charge": -0.64, "hydrogen_bonds_accepted": 0, "angle_from_the_leaving_atom": 179}]}, {"point": "saddle 2", "what": "Between the two ends of its descents, Si6–N5 breaks.", "unstable_mode_per_cm": "128i", "that_mode_mostly_changes": ["N5–Si6"], "free_energy_at_25_C_kJ_per_mol": {"ωB97M-V": 1.3, "PBE0-D3(BJ)": 2.4, "r²SCAN-D4": -8.1, "LC-ωPBE-D3(BJ)": 7.2, "ωB97M-V in C-PCM": 6.3}, "energy_without_thermal_terms_by_ωB97M-V_kJ_per_mol": -82.7, "centre": "Si6", "centre's_charge": 1.93, "centre's_neighbours": [{"atoms": "Si6–N5", "group": "NH₂(Si), which leaves", "length_ang": 2.308, "bond_order": 0.24, "charge": -1.0, "hydrogen_bonds_accepted": 0}, {"atoms": "Si6–O7", "group": "OH", "length_ang": 1.634, "bond_order": 0.76, "charge": -0.95, "hydrogen_bonds_accepted": 0, "angle_from_the_leaving_atom": 87}, {"atoms": "Si6–O8", "group": "OH", "length_ang": 1.656, "bond_order": 0.71, "charge": -0.89, "hydrogen_bonds_accepted": 1, "angle_from_the_leaving_atom": 83}, {"atoms": "Si6–O9", "group": "OH", "length_ang": 1.652, "bond_order": 0.74, "charge": -0.91, "hydrogen_bonds_accepted": 0, "angle_from_the_leaving_atom": 79}, {"atoms": "Si6–F10", "group": "F", "length_ang": 1.675, "bond_order": 0.54, "charge": -0.63, "hydrogen_bonds_accepted": 0, "angle_from_the_leaving_atom": 174}]}, {"point": "the products' complex", "molecules": "SiH₆NO₃⁺ + SiH₃O₃F + F⁻ + 3 H₂O", "free_energy_at_25_C_kJ_per_mol": {"ωB97M-V": -55.3, "PBE0-D3(BJ)": -59.2, "r²SCAN-D4": -69.9, "LC-ωPBE-D3(BJ)": -52.0, "ωB97M-V in C-PCM": -56.1}, "energy_without_thermal_terms_by_ωB97M-V_kJ_per_mol": -130.9, "centre": "Si6", "centre's_charge": 1.99, "centre's_neighbours": [{"atoms": "Si6–N5", "group": "NH₃(Si), which leaves", "length_ang": 5.313, "bond_order": 0, "charge": -0.81, "hydrogen_bonds_accepted": 0}, {"atoms": "Si6–O7", "group": "OH", "length_ang": 1.626, "bond_order": 0.77, "charge": -0.91, "hydrogen_bonds_accepted": 0}, {"atoms": "Si6–O8", "group": "OH", "length_ang": 1.617, "bond_order": 0.78, "charge": -0.93, "hydrogen_bonds_accepted": 1}, {"atoms": "Si6–O9", "group": "OH", "length_ang": 1.616, "bond_order": 0.8, "charge": -0.94, "hydrogen_bonds_accepted": 0}, {"atoms": "Si6–F10", "group": "F", "length_ang": 1.619, "bond_order": 0.61, "charge": -0.59, "hydrogen_bonds_accepted": 0}]}], "barrier": {"at_25_C_kJ_per_mol": {"ωB97M-V": 35.8, "PBE0-D3(BJ)": 37.1, "r²SCAN-D4": 22.1, "LC-ωPBE-D3(BJ)": 37.8, "ωB97M-V in C-PCM": 41.9}, "range_over_the_methods_kJ_per_mol": 19.8, "that_range_as_percent_of_ωB97M-V's_barrier": 55, "by_ωB97M-V_it_runs": "from the separate reactants to saddle 1", "its_parts_by_ωB97M-V_kJ_per_mol": {"energy_in_a_vacuum": -60.0, "the_continuum": 21.5, "zero_point_energy": 14.1, "thermal_enthalpy": -4.2, "minus_T_times_entropy": 64.3}, "the_same_rise_by_the_structures'_B3LYP-D4_kJ_per_mol": 38.0}, "rates": [{"celsius": 25, "barrier_by_ωB97M-V_kJ_per_mol": 35.8, "log10_of_the_rate_per_second_with_1_mol_per_L_of_etchant_with_its_parts_together": {"ωB97M-V": 6.5, "PBE0-D3(BJ)": 6.3, "r²SCAN-D4": 8.9, "LC-ωPBE-D3(BJ)": 6.2, "ωB97M-V in C-PCM": 5.4}}, {"celsius": 80, "barrier_by_ωB97M-V_kJ_per_mol": 47.9, "log10_of_the_rate_per_second_with_1_mol_per_L_of_etchant_with_its_parts_together": {"ωB97M-V": 5.8, "PBE0-D3(BJ)": 5.6, "r²SCAN-D4": 7.8, "LC-ωPBE-D3(BJ)": 5.5, "ωB97M-V in C-PCM": 4.9}}], "net_reaction": {"about": "That bond's reaction with the neutral reagent, between separate molecules in the continuum with no explicit water, each at 1 mol/L but for water, which is pure. Against eight measured equilibria, ωB97M-V's net reactions are 28 kJ/mol (109%) too favourable for the four in which HF replaces a borate's OH, and 6 (47%) off on average for the rest. Against the NBS tables (Wagman et al., J. Phys. Chem. Ref. Data 11, Suppl. 2, 1982), ωB97M-V in SMD hydrates a lone HF 14 kJ/mol (43%) too weakly, and a water 4 kJ/mol (16%) too strongly, which by itself makes the side with HF too high.", "smiles": "F + O[Si](O)(O)N[Si](O)(O)O >> N[Si](O)(O)O + O[Si](O)(O)F", "free_energy_at_25_C_kJ_per_mol": {"ωB97M-V": -75.5, "PBE0-D3(BJ)": -70.1, "r²SCAN-D4": -78.8, "LC-ωPBE-D3(BJ)": -70.8, "CCSD(T)": -75.3, "ωB97M-V in C-PCM": -75.8}, "energy_without_thermal_terms_by_ωB97M-V_kJ_per_mol": -60.1}, "other_saddles_or_held_points": {"about": "These are the structures' own B3LYP-D4 energies, with no thermal terms, above the reactants' complex. None is on the paths above.", "list": [{"between": ["intermediate 1", "an adduct"], "is_a_saddle": true, "energy_kJ_per_mol": 19.9, "changing_bonds_ang": ["O–H 1.28", "O–H 1.15"]}, {"between": ["an adduct", "an adduct"], "is_a_saddle": true, "energy_kJ_per_mol": 30.2, "changing_bonds_ang": ["O–H 1.10", "F–H 1.27", "O–H 1.19", "O–H 1.23"]}, {"between": ["an adduct", "an adduct"], "is_a_saddle": true, "energy_kJ_per_mol": 34.7, "changing_bonds_ang": ["N–H 1.36", "F–H 1.39", "O–H 1.17", "O–H 1.05"]}, {"between": ["the reactants' complex", "an adduct"], "is_a_saddle": true, "energy_kJ_per_mol": 44.0, "changing_bonds_ang": ["Si–F 2.25", "F–H 1.34", "O–H 1.07"]}]}, "starts_in_the_search": 9394, "series": ["Si(OH)₃ bound to N, in which what changes is the group that leaves", "M(OH)₃–NHM(OH)₃, in which what changes is the element M", "Si(OH)₃–NHSi(OH)₃ with each etchant"], "structures_ang": {"the separate cluster": ["O -0.896 0.297 1.940", "Si 0.588 0.713 1.385", "O 0.859 2.322 1.573", "O 1.784 0.120 2.341", "N 0.717 0.187 -0.244", "Si -0.351 -0.601 -1.319", "O -1.670 -0.917 -0.385", "O -0.733 0.260 -2.660", "O 0.286 -1.947 -2.003", "H -1.456 -0.188 1.298", "H 0.291 2.936 1.086", "H 1.889 -0.842 2.390", "H 1.627 0.395 -0.664", "H -2.486 -1.257 -0.782", "H -1.093 1.152 -2.542", "H 0.642 -2.630 -1.414"], "the reactants' complex": ["O 2.595 -1.256 -0.031", "Si 1.903 0.140 0.365", "O 1.220 0.261 1.818", "O 3.034 1.282 0.158", "N 0.590 0.489 -0.863", "Si -0.915 -0.543 -1.127", "O -1.752 -0.462 0.250", "O -0.425 -1.999 -1.608", "O -1.717 0.135 -2.346", "F 1.138 -3.374 -0.084", "F 0.187 -3.908 1.969", "O -0.411 3.059 -0.189", "O -0.711 -1.441 2.518", "O -2.500 2.637 -1.969", "H 2.089 -2.117 -0.024", "H 0.535 -0.378 2.155", "H 2.877 2.191 0.455", "H 0.246 1.459 -0.645", "H -1.443 -0.866 1.103", "H 1.050 0.581 -1.782", "H -2.056 1.075 -2.255", "H 0.132 -2.592 -1.032", "H 0.619 -3.691 1.052", "H -0.666 3.118 0.747", "H 0.198 3.801 -0.332", "H -0.438 -2.385 2.439", "H -1.179 -1.350 3.362", "H -1.795 2.937 -1.350", "H -2.405 3.196 -2.755"], "saddle 1": ["O -1.275 1.572 1.206", "Si -1.720 0.230 1.981", "O -0.655 -0.309 3.066", "O -3.224 0.355 2.581", "N -1.957 -1.112 0.770", "Si -0.828 -1.247 -0.720", "O -1.110 -2.832 -0.980", "O -1.599 -0.096 -1.583", "O 0.621 -0.924 -0.081", "F 0.271 -1.505 -2.733", "F 1.174 1.533 0.464", "O 1.809 0.653 2.887", "O 2.142 -0.125 -3.081", "O 1.581 2.137 -2.025", "H -0.322 1.670 0.906", "H 0.297 0.010 3.041", "H -3.420 0.979 3.297", "H -2.926 -1.079 0.422", "H -0.666 -3.205 -1.758", "H -1.272 0.031 -2.487", "H 0.908 0.019 0.076", "H -1.904 -2.005 1.281", "H 2.290 2.794 -2.104", "H 2.483 -0.041 2.825", "H 1.739 1.031 1.975", "H 1.237 -0.813 -2.898", "H 2.916 -0.497 -2.625", "H 1.955 0.794 -2.655", "H 1.456 1.984 -1.048"], "intermediate 1": ["O -3.172 -1.950 1.732", "Si -1.923 -1.043 1.228", "O -1.810 -1.048 -0.403", "O -2.151 0.414 1.912", "N -0.325 -1.610 1.778", "Si 1.291 -0.586 1.057", "O 0.539 0.786 1.627", "O 0.837 -1.166 -0.442", "O 2.165 -1.546 2.094", "F 2.651 0.232 0.468", "F 1.129 3.089 0.339", "O 0.430 2.308 -1.800", "O 1.921 0.121 -2.603", "O -2.119 1.460 -1.644", "H -3.385 -2.777 1.273", "H -0.859 -1.130 -0.692", "H -1.301 0.910 1.940", "H -0.169 -2.596 1.539", "H 0.873 1.636 1.266", "H 1.308 -0.768 -1.212", "H -2.541 1.365 -2.511", "H -2.118 0.558 -1.257", "H -0.261 -1.575 2.803", "H -0.510 1.979 -1.757", "H 0.979 1.543 -2.097", "H 1.695 -0.219 -3.484", "H 2.883 0.254 -2.621", "H 0.824 2.741 -0.610", "H 3.119 -1.380 2.076"], "saddle 2": ["O -3.216 -1.445 1.576", "Si -1.835 -0.684 1.141", "O -1.673 -0.981 -0.464", "O -1.968 0.884 1.536", "N -0.384 -1.348 1.871", "Si 1.715 -0.867 1.042", "O 1.608 0.561 1.830", "O 0.965 -1.038 -0.424", "O 2.046 -2.195 1.968", "F 3.265 -0.689 0.431", "F 0.025 2.332 0.779", "O 0.069 2.214 -1.631", "O 1.952 0.509 -2.454", "O -2.171 1.086 -2.199", "H -3.628 -1.228 2.426", "H -0.705 -1.063 -0.683", "H -1.231 1.504 1.271", "H -0.387 -2.372 1.856", "H 1.013 1.265 1.460", "H 1.429 -0.617 -1.186", "H -2.240 0.765 -3.112", "H -2.116 0.278 -1.635", "H -0.281 -1.085 2.855", "H -0.817 1.779 -1.908", "H 0.804 1.606 -1.938", "H 1.840 0.229 -3.377", "H 2.871 0.816 -2.386", "H 0.078 2.267 -0.568", "H 2.971 -2.484 1.922"], "the products' complex": ["O -0.087 -1.240 -1.789", "Si 1.499 -1.021 -1.655", "O 2.417 -1.835 -2.726", "O 2.182 -1.232 -0.224", "N 1.669 0.742 -2.109", "Si -2.261 0.311 1.440", "O -3.807 -0.195 1.470", "O -1.370 -1.007 1.726", "O -1.965 1.101 0.062", "F -2.016 1.349 2.659", "F 1.096 -0.760 1.964", "O -1.346 -2.933 -0.240", "O 1.484 1.813 2.155", "O 0.378 2.335 -0.213", "H -0.584 -1.923 -1.242", "H 2.116 -1.935 -3.642", "H 1.721 -1.034 0.664", "H 2.652 1.038 -2.172", "H -4.508 0.403 1.172", "H -0.359 -0.916 1.844", "H -1.105 1.591 -0.065", "H -1.454 -2.335 0.537", "H 1.347 0.828 2.159", "H -2.247 -3.147 -0.528", "H 1.244 0.953 -3.022", "H 0.952 2.149 2.891", "H 1.203 1.379 -1.409", "H 0.810 2.230 0.683", "H 0.339 3.288 -0.389"]}, "run_times": ["search by a learned potential (OrbMol-v2) plus a model of solvation (29 atoms): 1,031 s on 32 vCPUs (Intel Xeon).", "convergence of saddles, with the descents to their ends, by B3LYP-D4 in C-PCM water, in PySCF, 6 runs (29 atoms): 384 to 938 s each on 16 vCPUs (AMD EPYC).", "relaxation of the lowest candidates by B3LYP-D4 in C-PCM water, in PySCF, 4 runs (29 atoms): 399 to 604 s each on 16 vCPUs (AMD EPYC, Intel Xeon).", "vibrations by B3LYP-D4 in C-PCM water, in PySCF, 6 runs (29 atoms): 701 to 1,072 s each on 32 vCPUs (AMD EPYC, Intel Xeon).", "def2-TZVPD single points in PySCF, in four functionals in SMD water, and in ωB97M-V also in C-PCM and a vacuum, 10 runs (29 atoms): 734 to 1,101 s each on 8 vCPUs (AMD EPYC, Intel Xeon).", "search by a learned potential (OrbMol-v2) plus a model of solvation, 2 runs (13 to 16 atoms): 159 to 177 s each on 16 vCPUs (AMD EPYC).", "relaxation of the lowest candidates by B3LYP-D4 in C-PCM water, in PySCF (16 atoms): 183 s on 8 vCPUs (AMD EPYC).", "vibrations by B3LYP-D4 in C-PCM water, in PySCF (16 atoms): 183 s on 16 vCPUs (AMD EPYC).", "relaxation of the lowest candidates by B3LYP-D4 in C-PCM water, in PySCF, 4 runs (2 to 13 atoms): 12 to 132 s each on 4 vCPUs (AMD EPYC).", "vibrations by B3LYP-D4 in C-PCM water, in PySCF, 4 runs (2 to 13 atoms): 7 to 175 s each on 4 vCPUs (AMD EPYC).", "search by a learned potential (OrbMol-v2) plus a model of solvation, 3 runs (2 to 10 atoms): 11 to 237 s each on 4 vCPUs (AMD EPYC).", "def2-TZVPD single points in PySCF, in four functionals in SMD water, and in ωB97M-V also in C-PCM and a vacuum, 5 runs (2 to 16 atoms): 11 to 315 s each on 4 vCPUs (AMD EPYC)."]}